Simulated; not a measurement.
{"step": "SiH4* → SiH3* + H*", "covered_by": "O*, 13 in the cell, or 13.4 a nm²", "face": "CsCl-type RuSi(110)", "about": "Part of a network of reactions for the thermal atomic layer deposition of RuSi on itself. The slab was cut from the crystal at rev-vdW-DF2's lattice (a = 2.931 Å), and is 6.3 Å thick, with its lowest 50% of atoms held and Ru and Si outermost. In rev-vdW-DF2 it had the lowest surface energy of 8 endings of 5 low-index faces that aren't polar, each in its smallest cell, at chemical potentials midway between those of the film's equilibria with its two neighbouring solids. In rev-vdW-DF2's tests of this slab with Cl, CO and an adatom, a finer k-mesh than the energies' moved an energy of adsorption by up to 0.03 eV (1.5%), a wider cell (where the site was the same) by 0.02 eV (1.1%), and more held layers by 0.04 eV (2.2%), where the percentages are of those energies' mean size. The film is taken to be this form of the crystal, though it may grow in another, or be amorphous.", "method": "Plane-wave PAW DFT in our DFT code. rev-vdW-DF2 made the structures and vibrations, from starts that learned potentials proposed, and r²SCAN+rVV10, optB88-vdW and RPBE are single points on those structures. optB88-vdW is close kin to rev-vdW-DF2, so their agreement shows little. RPBE has no dispersion, so it binds large fragments too weakly, to the slab and to each other. A star marks what is adsorbed. Energies are electronic, with no zero-point energy unless they say so. PET-MAD ran with D3 dispersion. The slab is Ru32Si32, with its lowest 32 atoms held, in a cell of 0.97 nm² by 25 Å, with a dipole correction. Its k-mesh is 2×2 shifted for structures and 3×3 for energies, which are extrapolated from a Gaussian smearing of 0.2 eV. Each energy had a search for lower electronic states. rev-vdW-DF2's also tested for a magnet, and the other methods have spin only where it found one. In a bond or a structure the slab's atoms are marked (s) and the layer's (l), and z is from the slab's highest atom under the layer alone. Atoms count as bonded within 1.22 times the sum of their covalent radii plus 0.1 Å, and hollows of different stacking aren't told apart. Wavenumbers are with the slab held still, so by the reduced mass the stretch of a bond to one of its atoms is too low, by up to about half where that atom is much the lighter. The layer is held still too, so the stretch of a heavy atom's bond to one of its light atoms can be several times too low. The layer's copies are spectators, and whatever the equation names is added to them. Every structure has that same count, which stay whole on the slab but are arranged anew, and its energy is taken against the layer alone, as its own search arranged it, which needn't be the lowest way. What is added can squeeze the spectators into the rest of a small cell, which can cost more than on a wide face at this coverage. Only a metal atom that is added, bare or in a complex, may bond to spectators, and not if one of its ligands is their like. Any other bond to one counts as another species, and so as another step. Whether such a layer would form, or last at a process's temperature, isn't tested here. Each reactant and product is at its lowest found, in a cell of its own with the whole layer. But SiH4* was sought by landing the free molecule, so a lower form may lie behind a barrier. A path may pass through such a form, and the values still count from the given one.", "the_layer_alone_in_rev-vdW-DF2": {"copies_by_their_bonds": {"O to 2 Ru and 1 Si": 5, "O to 2 Si": 5, "O to 1 Ru and 2 Si": 2, "O to 1 Ru and 1 Si": 1}, "copies_under_a_slab_atom": 1, "it_rebuilds_the_face": "It moves atoms of the slab by up to about 1.5 Å."}, "search": "The learned potential PET-MAD began 18 scans and 40 guesses with the bonds half made, tried tops in 64 further arrangements of the spectators, and refined the lowest. DFT tried 2 of its lowest paths, and a lower one may exist. Moves between sites, of the spectators too, are taken to be faster than the step.", "known_errors": ["Against 15 barriers of small molecules on Ru, Rh, Ir and NiAl, derived from measurements (three are those of functionals that match molecular beams, one of them RPBE), the mean absolute error was 0.41 eV (46% of the mean size) in rev-vdW-DF2, 0.50 (55%) in r²SCAN+rVV10, 0.35 (39%) in optB88-vdW and 0.16 (18%) in RPBE. On average rev-vdW-DF2 put the 7 from the gas 0.56 eV (77%) too low, the 5 splittings on the surface 0.29 eV (31%) too low and the 3 recombinations 0.28 eV (22%) too high. In rev-vdW-DF2, 29 differences between them of over 0.2 eV (0.87 on average) were 58% off, and 86% had the right sign. So rev-vdW-DF2 missed our pass mark (0.2 eV and 25%, with differences under 50% off and 85% right in sign). RPBE met it. Trends between faces are barely tested. No measured case had a halogen, a precursor or a large ligand, or was on Mo or a silicide.", "That check is of clean faces. Among spectators only two values were checked, water's binding among O on Ru and CO's barrier to burning among O on Rh (with 0.44 of a layer, against the measured 0.5), and the mean absolute error was 0.18 eV (20% of the mean size) in rev-vdW-DF2, 0.33 (37%) in r²SCAN+rVV10, 0.18 (21%) in optB88-vdW and 0.27 (30%) in RPBE. These are too few for a pass.", "A lower arrangement may exist. A fragment that is no step's reactant has seldom had such a start.", "Of 161 random states and tops on covered faces, a search twice as long from another seed found one lower by over 0.1 eV for 29 (18%), by 1.12 eV at most, and only a higher one for 25. It found one for 1 of the 2 that had none.", "In 14 random cases with no spin in the narrower cells, VASP's r²SCAN+rVV10 gave the saddles' heights over their two ends within 0.008 eV of this program's on average (1.0% of their mean size), and 0.04 eV at worst."], "outcome": "The top is a saddle that was converged on DFT's forces, with a negative curvature along its mode. DFT relaxations from its two sides gave the structures before and after it. Those could stop at 0.05 eV/Å, so either may be a shelf and no true minimum. It's the highest point of a path of several stages, not all of which DFT followed. The Si–H distance is already 2.00 Å in the minimum before this saddle, which is past what counts as a bond. ", "top_above_the_reactants_eV": {"covered": {"r²SCAN+rVV10": 0.3, "optB88-vdW": 0.67, "RPBE": 0.97}, "clean": {"rev-vdW-DF2": 0.35, "r²SCAN+rVV10": 0.44, "optB88-vdW": 0.36, "RPBE": 0.41}}, "top_above_the_free_molecule_eV": {"covered": {"r²SCAN+rVV10": 0.01, "optB88-vdW": 0.36, "RPBE": 1.12, "signs": "too near zero to tell"}, "clean": {"rev-vdW-DF2": -1.21, "r²SCAN+rVV10": -1.34, "optB88-vdW": -1.01, "RPBE": -0.53}}, "top_above_the_products_eV": {"covered": {"r²SCAN+rVV10": 0.78, "optB88-vdW": 0.98, "RPBE": 1.01}, "clean": {"rev-vdW-DF2": 0.35, "r²SCAN+rVV10": 0.4, "optB88-vdW": 0.38, "RPBE": 0.38}}, "reaction_energy_eV": {"covered": {"r²SCAN+rVV10": -0.48, "optB88-vdW": -0.3, "RPBE": -0.04, "signs": "agree"}, "clean": {"rev-vdW-DF2": 0.0, "r²SCAN+rVV10": 0.05, "optB88-vdW": -0.03, "RPBE": 0.03}}, "rise_of_the_top_from_the_clean_face_eV": {"r²SCAN+rVV10": 1.35, "optB88-vdW": 1.38, "RPBE": 1.65, "signs": "agree"}, "rates": {"about": "By transition-state theory, at kT/h over the highest in free energy of the top and the two sides, with no tunnelling, diffusion or count of equivalent paths. Where two fragments meet, a constant is per site, and is to be multiplied by both coverages. The adsorbate's atoms vibrate harmonically on a rigid slab, with imaginary modes and those under 50 cm⁻¹ raised to that, which understates the entropy of what is loosely bound. They leave out the layer's own vibrations and the entropy of its arrangements.", "°C": [200, 300, 400], "forward": {"rev-vdW-DF2_zero_point_change_to_the_top_eV": 0.0, "rev-vdW-DF2_prefactor_over_the_top_at_300_°C_per_s": "6.9e+10", "log10_rate_constant_per_s": {"rev-vdW-DF2": [5.0, 6.0, 6.6], "r²SCAN+rVV10": [7.6, 8.2, 8.5], "optB88-vdW": [3.7, 4.9, 5.7], "RPBE": [0.5, 2.3, 3.5], "range": [7.1, 5.9, 5.0], "range_without_RPBE": [3.9, 3.3, 2.8]}}, "backward": {"rev-vdW-DF2_zero_point_change_to_the_top_eV": 0.0, "rev-vdW-DF2_prefactor_over_the_top_at_300_°C_per_s": "1.5e+12", "log10_rate_constant_per_s": {"rev-vdW-DF2": [3.4, 5.0, 6.1], "r²SCAN+rVV10": [3.9, 5.3, 6.3], "optB88-vdW": [1.7, 3.6, 4.8], "RPBE": [1.4, 3.3, 4.6], "range": [2.5, 2.0, 1.7], "range_without_RPBE": [2.2, 1.7, 1.5]}}, "from_the_gas": {"about": "Of an ideal gas that is trapped at every collision, and then either leaves or takes this step, on 15 sites a nm². It assumes a free way to where the path begins, which may be a ready hole in the layer, so the real chance may be orders of magnitude lower.", "collisions_per_site_and_s_at_10_Pa": [14000.0, 13000.0, 12000.0], "log10_chance_per_collision_if_the_way_in_is_free": {"rev-vdW-DF2": [-7.2, -6.5, -5.9], "r²SCAN+rVV10": [-4.1, -3.9, -3.7], "optB88-vdW": [-7.8, -7.0, -6.4], "RPBE": [-15.8, -13.6, -12.0], "range": [11.7, 9.7, 8.3], "range_without_RPBE": [3.7, 3.1, 2.7]}}}, "in_rev-vdW-DF2": {"apart": {"SiH4*": "it lies clear of the slab", "H*": "H to 2 Ru", "SiH3*": "Si to 1 Si"}, "along_the_path": {"before": {"eV_against_the_top_on_the_structures_mesh": -0.39, "parting_Si1–H3_Å": 2.0, "bonded": "Si to 1 Ru; H to 1 Ru"}, "top": {"eV_against_the_top_on_the_structures_mesh": 0.0, "parting_Si1–H3_Å": 2.42, "bonded": "Si to 2 Ru and 1 Si; H to 1 Ru and 1 Si"}, "after": {"eV_against_the_top_on_the_structures_mesh": -0.4, "parting_Si1–H3_Å": 2.99, "bonded": "Si to 1 Ru; H to 1 Ru and 1 Si"}}, "at_the_top": {"bonds_to_the_slab_Å": {"Si1–Ru(s)": [2.8, 2.89], "Si1–Si(s)": [2.88], "H3–Ru(s)": [1.63], "H3–Si(s)": [1.9]}, "own_bonds_Å": {"Si1–H2": 1.49, "Si1–H4": 1.49, "Si1–H5": 1.49}, "bader_charge_e": -0.0, "bader_charges_e": {"Si1": 2.05, "H2": -0.63, "H3": -0.2, "H4": -0.6, "H5": -0.62}, "work_function_eV": {"the_layer_alone": 5.44, "with_it": 5.4}, "wavenumbers_cm-1": "56i 122 189 288 484 526 650 768 839 904 943 1899 2137 2143 2171", "to_the_nearest_spectators_Å": ["H3–O(l) 2.51", "H3–O(l) 2.55", "Si1–O(l) 3.00"], "structure_Å": "Si1 0.00 0.00 1.06; H2 -0.93 -1.03 1.59; H3 0.87 -2.16 0.40; H4 -0.49 1.35 1.45; H5 1.35 -0.14 1.69; Si(s) 1.16 0.99 -1.39; Ru(s) -1.22 0.76 -1.35; Ru(s) 1.25 -1.53 -1.05; Si(s) 2.21 -3.47 0.08; O(l) 3.20 -2.63 1.21; O(l) 1.09 -4.70 0.55; O(l) 1.83 2.06 -0.12"}}, "notes": ["SiH4* is bound differently on the clean face (Si to 2 Ru; H to 1 Ru (×2)), so the two faces' values are of unlike states.", "The two faces' tops are bound in unlike ways, so their difference includes a change of path.", "In RPBE the reactant lies above the free molecule at this structure, so barriers and rates from that state mean little there."], "doubts": ["Some of these results are doubtful; see the notes after them."], "notes_on_the_results": {"doubts": ["SiH4*, with the layer, moves an atom of the slab by about 2.01 Å, so it doesn't simply lie on the face as that was cut.", "On PET-MAD 34 of 112 starts of SiH4* broke up, so it may split where it reaches the slab, as most of those starts put it in a ready hole in the layer. Its state is only the lowest that stayed whole.", "In rev-vdW-DF2 1 of 2 starts of SiH4* on the clean face didn't stay as they were. The lowest of those became SiH3* + H*, 0.78 eV above the given state, which may be short-lived.", "On PET-MAD 7 of 32 starts of SiH4* on the clean face broke up, so it may split as it lands. Its state is only the lowest that stayed whole.", "H*, with the layer, moves an atom of the slab by about 2.01 Å, so it doesn't simply lie on the face as that was cut.", "In rev-vdW-DF2 1 of 5 starts of H* didn't stay as they were. The lowest of those moved an atom of the surface by 2.4 Å, 0.47 eV above the given state.", "SiH3*, with the layer, moves an atom of the slab by about 2.04 Å, so it doesn't simply lie on the face as that was cut.", "The top, with the layer, moves an atom of the slab by about 2.04 Å, so it doesn't simply lie on the face as that was cut."]}, "run_times": ["a search for a fragment's layers with the learned potential PET-MAD (84 atoms): 2,364 s on 16 vCPUs (AMD EPYC).", "anneals by molecular dynamics, and relaxations with a learned potential, and not DFT (77 atoms): 100 s on one shared H100.", "relaxations with a learned potential, and not DFT (77 atoms): 2 s on one shared H100.", "rev-vdW-DF2 relaxation of a slab in our DFT code, 5 runs (77 atoms): 63 to 108 s each on 16 vCPUs (AMD EPYC, Intel Xeon).", "rev-vdW-DF2 single point on a slab in our DFT code, with a search for lower electronic states, 6 runs (77 to 82 atoms): 44 to 746 s each on 16 vCPUs (AMD EPYC, Intel Xeon).", "a search for a fragment's poses with the learned potential PET-MAD (69 atoms): 266 s on 16 vCPUs (AMD EPYC).", "a search for a step's saddles with the learned potential PET-MAD, 2 runs (69 to 82 atoms): 544 to 1,114 s each on 16 vCPUs (AMD EPYC).", "a search for a fragment's poses among spectators with the learned potential PET-MAD (82 atoms): 659 s on 16 vCPUs (AMD EPYC).", "rev-vdW-DF2 search for a saddle and its ends in our DFT code, with the learned potential PET-MAD choosing the steps, 3 runs (82 atoms): 376 to 691 s each on 16 vCPUs (AMD EPYC, Intel Xeon).", "r²SCAN+rVV10 single point on a slab in our DFT code, with a search for lower electronic states, 3 runs (77 to 82 atoms): 111 to 197 s each on 16 vCPUs (AMD EPYC, Intel Xeon).", "optB88-vdW single point on a slab in our DFT code, with a search for lower electronic states, 3 runs (77 to 82 atoms): 30 to 47 s each on 16 vCPUs (AMD EPYC, Intel Xeon).", "RPBE single point on a slab in our DFT code, with a search for lower electronic states, 3 runs (77 to 82 atoms): 23 to 31 s each on 16 vCPUs (AMD EPYC).", "rev-vdW-DF2 force constants of an adsorbate by finite differences in our DFT code (82 atoms): 447 s on 16 vCPUs (Intel Xeon)."]}